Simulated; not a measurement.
{"formula": "CoSi", "space_group": "P2_13", "property": "dilute substitutional solute", "of": {"solute": "Ga"}, "method": {"name": "r²SCAN supercell, relaxed in a fixed cell and corrected for its strain", "program": "dft", "known_error": "In pure non-magnetic metals, plain r²SCAN missed 22 measured heats of solution by 0.13 eV on average and up to 0.5, 32 changes of volume by 0.6 Å³ and up to 3.8, with transition metals' the worst, and 18 bindings with a vacancy by 0.07 eV and up to 0.2, and all three heats at saturation were 0.3 to 0.7 eV too high; no compound was checked."}, "notes": ["One atom of Ga took the place of one of Si or Co in a supercell of 72 atoms that repeats every 9.8 Å, and the atoms were relaxed in the fixed cell. Each of two unlike sites was calculated.", "No site between the atoms was calculated. Each relaxation kept its starting symmetry, so a lower form with less would have been missed. Zero-point motion and the entropy of vibrations are left out."], "caution": "The crystal's structure or ground state is in some doubt; see the notes after the results.", "values": {"replaces": "Si", "heat_of_solution_from_its_element_eV": -0.15, "chemical_potential_of_the_replaced_atom_for_that_heat_from_its_element_eV": -0.96, "heat_of_solution_at_saturation_eV": 0.23, "change_of_volume_Å3_per_solute_atom": 3.0}, "structure": {"cell": {"a": 4.383}, "sites": [["Co", "4a", 0.1043, 0.1043, 0.1043], ["Si", "4a", 0.4064, 0.4064, 0.4064]], "relaxed_in": "r²SCAN", "starting_structure": "a measured one from the Crystallography Open Database"}, "ground_state": {"method": "r²SCAN", "program": "dft", "energy_above_hull_meV_per_atom": 0, "magnetic_order": "none"}, "notes_on_the_results": {"notes": ["Its heat of solution on Si is −0.15 eV, counted from α-Ga (space group Cmce), so dissolving it gives off heat. That is for the growth of the host that favours the solute most, with a chemical potential, counted from the element at 0 K, of −0.96 eV for Si, in equilibrium with elemental Co. It would be 2.32 eV on Co, in the growth that favours each. At saturation the heat on Si is 0.23 eV, with chemical potentials, counted from the elements at 0 K, of −0.38 eV for Ga and −0.96 eV for Si, in equilibrium with solid CoGa from the Materials Project. The higher that is, the less dissolves.", "Relaxing moves the nearest atoms: 7 Co by 0.06 Å outwards on average; 6 Si by 0.01 Å inwards on average. By the cell's stress and the host's bulk modulus, each atom of Ga would swell the crystal by 3.0 Å³, or 29% of a mean atom's volume. No moment was put on the solute.", "The remaining notes are on the crystal's structure and ground state.", "Learned potentials relaxed some other structures of this formula and put them higher, and DFT didn't calculate them, so one may still be lower."]}, "run_times": {"this_property": ["Choice of a supercell: 2 s on 16 vCPUs (AMD EPYC).", "r²SCAN single point, 3 runs (8 atoms, 1,944 k-points): 4 s each on one H100 GPU, summing to 11 s.", "r²SCAN single point, 4 runs (72 atoms): from 2.3 min (3×3×3 k-mesh, spin-polarised) to 7.1 min (6×6×6 k-mesh) on 16 vCPUs, summing to 19 min.", "r²SCAN relaxation in a fixed cell, 4 runs (72 atoms, 3×3×3 k-mesh): from 57 s (4 steps) to 1.9 min (6 steps) on 16 vCPUs (AMD EPYC), summing to 5.3 min.", "Together these used 6.4 vCPU-hours and 11 s of an H100.", "Its runs, timed or not, include those on the perfect crystal, but not any shared ones behind its elements' energies and its competing phases."]}}